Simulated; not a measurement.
{"series": "Core levels after adsorption of the compounds MCp2 on bare AlN(10-10)", "what_changes": "the central atom M", "about": "These values are gathered from the members' own records, and the series may have further members that aren't given here. A pair of members is compared in the methods that have both. The methods disagree on it if two put it in opposite orders, each by more than any stated margin, and it's otherwise too close to tell if one is within that margin. Signs are counted likewise. A percentage is null where the mean size is within the margin. Agreement between methods doesn't show that they're right.", "quantities": [{"quantity": "shift of the named atom's line from the free molecule's, in eV", "methods_and_checks": ["Plane-wave PAW DFT in VASP 6.6.1, as the difference of total energies with and without a core hole, corrected on a surface for the hole's periodic images. Each functional takes the same structure, which r²SCAN+rVV10 in our DFT code relaxed, mostly from a learned potential's proposal. Each element's binding energies are tied to one measured line, so the functionals' agreement on their size shows little, and it's their changes between members that test them. The runs have a frozen core, and on our test molecules r²SCAN's 2p shifts of Al, Si, P and S were on average 6 to 7% larger than all-electron PySCF's, by up to 0.6 eV, and some metals' were off by as large a share or more. A small shift whose initial- and final-state parts nearly cancel can be off by a larger one. A member with unlike atoms of an element gives the sort that its note names. Unless the quantity names an element, that atom can be of another element from one member to the next, as the one that binds comes first. Outside metals each face has its own zero, its vacuum level, so a change of binding energy between faces includes that of their potentials, and spectra wouldn't show it as it stands. Members can differ in their site and coverage, and their own records have the known errors."], "members": [{"member": "MgCp2", "note": "2p3/2 of Mg in MgCp2, bonded to 4 C, and to 2 N and Al of the surface; counted from free MgCp2's Mg bonded to 10 C; its own record has a doubt; its sort is unchecked against measurements", "r²SCAN": -0.79, "HSE06": -0.79, "PBEsol": -0.87}, {"member": "RuCp2", "note": "3d5/2 of Ru in RuCp2, bonded to 5 C, and to 2 N and 2 Al of the surface; counted from free RuCp2's Ru bonded to 10 C; its own record has a doubt; its sort is unchecked against measurements", "r²SCAN": 0.37, "HSE06": 0.53, "PBEsol": 0.25}], "agreement": {"margin": 0.1, "all methods": {"on_each_member's_sign": {"agree": 2, "disagree": 0}, "on_each_pair's_order": {"agree": 1, "disagree": 0}}, "HSE06 against r²SCAN": {"on_each_member's_sign": {"agree": 2, "disagree": 0}, "on_each_pair's_order": {"agree": 1, "disagree": 0}, "mean_difference": 0.08, "mean_absolute_difference_as_percent_of_the_mean_size": 13.8, "mean_absolute_difference_in_changes_between_members_as_percent_of_their_mean_size": 13.8}, "PBEsol against r²SCAN": {"on_each_member's_sign": {"agree": 2, "disagree": 0}, "on_each_pair's_order": {"agree": 1, "disagree": 0}, "mean_difference": -0.1, "mean_absolute_difference_as_percent_of_the_mean_size": 17.2, "mean_absolute_difference_in_changes_between_members_as_percent_of_their_mean_size": 3.4}}}, {"quantity": "C 1s binding energy from the clean face's vacuum level, in eV", "methods_and_checks": ["Plane-wave PAW DFT in VASP 6.6.1, as the difference of total energies with and without a core hole, corrected on a surface for the hole's periodic images. Each functional takes the same structure, which r²SCAN+rVV10 in our DFT code relaxed, mostly from a learned potential's proposal. Each element's binding energies are tied to one measured line, so the functionals' agreement on their size shows little, and it's their changes between members that test them. The runs have a frozen core, and on our test molecules r²SCAN's 2p shifts of Al, Si, P and S were on average 6 to 7% larger than all-electron PySCF's, by up to 0.6 eV, and some metals' were off by as large a share or more. A small shift whose initial- and final-state parts nearly cancel can be off by a larger one. A member with unlike atoms of an element gives the sort that its note names. Unless the quantity names an element, that atom can be of another element from one member to the next, as the one that binds comes first. Outside metals each face has its own zero, its vacuum level, so a change of binding energy between faces includes that of their potentials, and spectra wouldn't show it as it stands. Members can differ in their site and coverage, and their own records have the known errors."], "members": [{"member": "MgCp2", "note": "1s of C in MgCp2, bonded to H and 2 C, and to Al of the surface; its own record has a doubt; its sort is unchecked against measurements", "r²SCAN": 289.64, "HSE06": 289.67, "PBEsol": 289.72}, {"member": "RuCp2", "note": "1s of C in RuCp2, bonded to H and 2 C, and to Al of the surface; its own record has a doubt; its sort is unchecked against measurements", "r²SCAN": 289.46, "HSE06": 289.47, "PBEsol": 289.53}], "agreement": {"margin": 0.1, "all methods": {"on_each_member's_sign": {"agree": 2, "disagree": 0}, "on_each_pair's_order": {"agree": 1, "disagree": 0}}, "HSE06 against r²SCAN": {"on_each_member's_sign": {"agree": 2, "disagree": 0}, "on_each_pair's_order": {"agree": 1, "disagree": 0}, "mean_difference": 0.02, "mean_absolute_difference_as_percent_of_the_mean_size": 0.0, "mean_absolute_difference_in_changes_between_members_as_percent_of_their_mean_size": 11.1}, "PBEsol against r²SCAN": {"on_each_member's_sign": {"agree": 2, "disagree": 0}, "on_each_pair's_order": {"agree": 1, "disagree": 0}, "mean_difference": 0.075, "mean_absolute_difference_as_percent_of_the_mean_size": 0.0, "mean_absolute_difference_in_changes_between_members_as_percent_of_their_mean_size": 5.6}}}, {"quantity": "shift from the substrate's own line, of a surface atom that the species has changed, in eV", "methods_and_checks": ["Plane-wave PAW DFT in VASP 6.6.1, as the difference of total energies with and without a core hole, corrected on a surface for the hole's periodic images. Each functional takes the same structure, which r²SCAN+rVV10 in our DFT code relaxed, mostly from a learned potential's proposal. Each element's binding energies are tied to one measured line, so the functionals' agreement on their size shows little, and it's their changes between members that test them. The runs have a frozen core, and on our test molecules r²SCAN's 2p shifts of Al, Si, P and S were on average 6 to 7% larger than all-electron PySCF's, by up to 0.6 eV, and some metals' were off by as large a share or more. A small shift whose initial- and final-state parts nearly cancel can be off by a larger one. A member with unlike atoms of an element gives the sort that its note names. Unless the quantity names an element, that atom can be of another element from one member to the next, as the one that binds comes first. Outside metals each face has its own zero, its vacuum level, so a change of binding energy between faces includes that of their potentials, and spectra wouldn't show it as it stands. Members can differ in their site and coverage, and their own records have the known errors."], "members": [{"member": "MgCp2", "note": "2p3/2 of surface Al bonded to 3 N, and to C of the species; its own record has a doubt; its sort is unchecked against measurements", "r²SCAN": 0.82, "HSE06": 0.87, "PBEsol": 0.78}, {"member": "RuCp2", "note": "2p3/2 of surface Al bonded to 3 N, and to C of the species; its own record has a doubt; its sort is unchecked against measurements", "r²SCAN": 0.39, "HSE06": 0.44, "PBEsol": 0.38}], "agreement": {"margin": 0.1, "all methods": {"on_each_member's_sign": {"agree": 2, "disagree": 0}, "on_each_pair's_order": {"agree": 1, "disagree": 0}}, "HSE06 against r²SCAN": {"on_each_member's_sign": {"agree": 2, "disagree": 0}, "on_each_pair's_order": {"agree": 1, "disagree": 0}, "mean_difference": 0.05, "mean_absolute_difference_as_percent_of_the_mean_size": 8.3, "mean_absolute_difference_in_changes_between_members_as_percent_of_their_mean_size": 0.0}, "PBEsol against r²SCAN": {"on_each_member's_sign": {"agree": 2, "disagree": 0}, "on_each_pair's_order": {"agree": 1, "disagree": 0}, "mean_difference": -0.025, "mean_absolute_difference_as_percent_of_the_mean_size": 4.1, "mean_absolute_difference_in_changes_between_members_as_percent_of_their_mean_size": 7.0}}}]}